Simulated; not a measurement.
{"formula": "Y2Fe12P7", "space_group": "P-6", "property": "altermagnetism and spin splitting", "method": {"name": "r²SCAN", "program": "dft", "known_error": "Its classing of a given order agreed with a second analysis for all 137 antiferromagnets in our tests, so it is as sure as the calculated order and structure."}, "notes": ["The remaining notes are on the crystal's structure and ground state.", "r²SCAN puts the magnetic metals Cr, Fe and Co too low in energy beside many of their compounds, so one that has been made can seem unstable, most of all where that element is among its competing phases.", "r²SCAN can give a metal moments that are too large, or that the real one lacks, and can choose the wrong order."], "caution": "The crystal's structure or ground state is in some doubt; see the notes after the results.", "structure": {"cell": {"a": 9.298, "c": 3.539}, "sites": [["Y", "1a", 0, 0, 0], ["Y", "1d", "1/3", "2/3", 0.5], ["Fe", "3j", 0.0963, 0.3822, 0], ["Fe", "3j", 0.397, 0.2251, 0], ["Fe", "3k", 0.0597, 0.7696, 0.5], ["Fe", "3k", 0.5415, 0.1157, 0.5], ["P", "1e", "2/3", "1/3", 0], ["P", "3j", 0.0743, 0.6188, 0], ["P", "3k", 0.2661, 0.0573, 0.5]], "relaxed_in": "r²SCAN", "starting_structure": "a calculated one from the Alexandria database"}, "values": {"is_altermagnet": false, "largest_spin_moment_within_a_sphere_μB": 2.81}, "ground_state": {"method": "r²SCAN", "program": "dft", "energy_above_hull_meV_per_atom": 39, "magnetic_order": "antiferromagnetic"}, "notes_on_the_results": {"notes": ["In the calculated order, spins are parallel out to 2.55 Å, and opposed in half of the Fe2–Fe3 pairs at 2.61 Å and in all of the Fe1–Fe2 pairs at 2.63 Å. That leaves out the Fe atoms with smaller moments. An element's sites are numbered as they come in the structure. The real crystal's pattern can be another.", "It isn't an altermagnet, since a translation takes one spin's atoms to the other's, which makes the two spins' bands the same at every k-point. None of the orders that were searched is one.", "The remaining notes are on the crystal's structure and ground state.", "A non-collinear magnetic order, of which none was calculated, is likely to be lower.", "In its magnetic order, a distortion strains the crystal by up to 0.5% and shifts atoms by up to 0.05 Å, which is averaged out in the structure that is given."]}}